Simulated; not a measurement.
{"series": "Loss of nPr from Te(nPr)Z as a radical, in the gas", "what_changes": "the ligand Z, which stays", "about": "These values are gathered from the members' own records, and the series may have further members that aren't given here. A pair of members is compared in the methods that have both. The methods disagree on it if two put it in opposite orders, each by more than any stated margin, and it's otherwise too close to tell if one is within that margin. Signs are counted likewise. A percentage is null where the mean size is within the margin. Agreement between methods doesn't show that they're right.", "quantities": [{"quantity": "the reaction's enthalpy at 298 K, in kJ/mol", "methods_and_checks": ["Single points, in Gaussian bases, on PBE0-D3(BJ) structures, with shared vibrational and spin–orbit terms. CCSD(T) is in a triple-zeta basis, with MP2's correction to quadruple zeta. A member may never have been made. The check that follows covers only the members that are marked as within it. On 36 measured main-group bond enthalpies (nearly all to H, halogens or alkyls, and none of them to Ga or In), ωB97M-V is off by a mean of 10 kJ/mol (3.1%), and passes the marks that were set beforehand."], "members": [{"member": "TeH(nPr) (Z = H)", "note": "It's within the check. TeH has a degenerate ground state, whose spin–orbit lowering (about 22 kJ/mol to first order) is treated only roughly, and may be missed in part or wholly. Every method shares that error.", "ωB97M-V": 210.0, "PBE0-D3(BJ)": 211.5, "r²SCAN-D4": 194.5, "ωB97M(2)": 221.3, "CCSD(T)": 218.2}, {"member": "TeMe(nPr) (Z = Me)", "note": "It's within the check. TeMe has a degenerate ground state, whose spin–orbit lowering (about 22 kJ/mol to first order) is treated only roughly, and may be missed in part or wholly. Every method shares that error.", "ωB97M-V": 209.3, "PBE0-D3(BJ)": 209.3, "r²SCAN-D4": 192.1, "ωB97M(2)": 220.6, "CCSD(T)": 217.7}, {"member": "Te(nPr)2 (Z = nPr, propyl)", "note": "It's within the check.", "ωB97M-V": 213.5, "PBE0-D3(BJ)": 211.8, "r²SCAN-D4": 195.7, "ωB97M(2)": 225.4, "CCSD(T)": 222.4}, {"member": "Te(nPr)Cl (Z = Cl)", "note": "It's within the check. TeCl has a degenerate ground state, whose spin–orbit lowering (about 22 kJ/mol to first order) is treated only roughly, and may be missed in part or wholly. Every method shares that error.", "ωB97M-V": 213.8, "PBE0-D3(BJ)": 213.5, "r²SCAN-D4": 196.2, "ωB97M(2)": 224.7, "CCSD(T)": 221.9}], "agreement": {"margin": 4.0, "all methods": {"on_each_member's_sign": {"agree": 4, "disagree": 0}, "on_each_pair's_order": {"agree": 1, "disagree": 0, "too_close_to_tell": 5}}, "PBE0-D3(BJ) against ωB97M-V": {"on_each_member's_sign": {"agree": 4, "disagree": 0}, "on_each_pair's_order": {"agree": 1, "disagree": 0, "too_close_to_tell": 5}, "mean_difference": -0.125, "mean_absolute_difference_as_percent_of_the_mean_size": 0.4, "mean_absolute_difference_in_changes_between_members_as_percent_of_their_mean_size": null}, "r²SCAN-D4 against ωB97M-V": {"on_each_member's_sign": {"agree": 4, "disagree": 0}, "on_each_pair's_order": {"agree": 1, "disagree": 0, "too_close_to_tell": 5}, "mean_difference": -17.0, "mean_absolute_difference_as_percent_of_the_mean_size": 8.0, "mean_absolute_difference_in_changes_between_members_as_percent_of_their_mean_size": null}, "ωB97M(2) against ωB97M-V": {"on_each_member's_sign": {"agree": 4, "disagree": 0}, "on_each_pair's_order": {"agree": 2, "disagree": 0, "too_close_to_tell": 4}, "mean_difference": 11.3, "mean_absolute_difference_as_percent_of_the_mean_size": 5.4, "mean_absolute_difference_in_changes_between_members_as_percent_of_their_mean_size": null}, "CCSD(T) against ωB97M-V": {"on_each_member's_sign": {"agree": 4, "disagree": 0}, "on_each_pair's_order": {"agree": 2, "disagree": 0, "too_close_to_tell": 4}, "mean_difference": 8.4, "mean_absolute_difference_as_percent_of_the_mean_size": 4.0, "mean_absolute_difference_in_changes_between_members_as_percent_of_their_mean_size": null}}}, {"quantity": "the length of the bond that breaks, in Å", "methods_and_checks": ["Relaxed in PBE0-D3(BJ), in the DFT code. On 33 measured gas-phase bond lengths, PBE0-D3(BJ) is off by a mean of 0.009 Å (0.5%), and passes the marks that were set beforehand."], "members": [{"member": "TeH(nPr) (Z = H)", "PBE0-D3(BJ)": 2.157}, {"member": "TeMe(nPr) (Z = Me)", "PBE0-D3(BJ)": 2.151}, {"member": "Te(nPr)2 (Z = nPr, propyl)", "PBE0-D3(BJ)": 2.148}, {"member": "Te(nPr)Cl (Z = Cl)", "PBE0-D3(BJ)": 2.143}]}]}